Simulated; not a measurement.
{"formula": "Rb2KAsO4", "space_group": "I-42m", "property": "electric field gradients and quadrupole couplings", "method": {"name": "r²SCAN", "program": "dft", "known_error": "In our tests on 74 crystals, 83 quadrupole couplings of various elements lay typically 10% from the measured ones, and within 25% four times in five, though small ones can be far off."}, "notes": ["The gradients are for atoms at rest. Vzz is the tensor's principal value of largest size. A coupling is the size of eQVzz/h, for the isotope's tabulated quadrupole moment Q (Stone, IAEA, INDC(NDS)-0833, 2021).", "The remaining notes are on the crystal's structure and ground state.", "The gap in r²SCAN is typically 20 to 30% too narrow, by our tests."], "values": {"sites": {"Rb": {"Vzz_1e21_V_per_m2": 13.5, "asymmetry": 0.0, "isotope": "87Rb", "quadrupole_coupling_size_MHz": 43.6, "highest_NQR_line_MHz": 21.8}, "K": {"Vzz_1e21_V_per_m2": -4.87, "asymmetry": 0.0, "isotope": "39K", "quadrupole_coupling_size_MHz": 7.11, "highest_NQR_line_MHz": 3.55}, "As": {"Vzz_1e21_V_per_m2": -0.21, "asymmetry": 0.0, "Vzz_axis": "along c", "isotope": "75As", "quadrupole_coupling_size_MHz": 1.58, "highest_NQR_line_MHz": 0.792}, "O": {"Vzz_1e21_V_per_m2": 12.0, "asymmetry": 0.16, "isotope": "17O", "quadrupole_coupling_size_MHz": 7.43, "highest_NQR_line_MHz": 2.22}}}, "structure": {"cell": {"a": 6.866, "c": 6.98}, "sites": [["Rb", "4d", 0, 0.5, 0.25], ["K", "2a", 0, 0, 0], ["As", "2b", 0, 0, 0.5], ["O", "8i", 0.1426, 0.1426, 0.3582]], "relaxed_in": "r²SCAN", "starting_structure": "a calculated one from the Open Quantum Materials Database"}, "ground_state": {"method": "r²SCAN", "program": "dft", "energy_above_hull_meV_per_atom": 86, "magnetic_order": "none"}, "notes_on_the_results": {"notes": ["By Löwdin's projections, As's p orbital along the axis of Vzz holds 0.70 electrons, and the two across it 0.69 each on average. These counts move charge from anions to cations, so they compare only between sites with like neighbours, and to about 0.03 electron. In our tests an imbalance of under 0.2 electron followed the gradient poorly."]}, "run_times": {"this_property": ["r²SCAN single point with electric field gradients (8 atoms, 256 k-points): 11 s on 4 vCPUs (Intel Xeon).", "r²SCAN single point (8 atoms, 256 k-points): 18 s on 4 vCPUs (Intel Xeon).", "Together these used 1.9 vCPU-minutes."]}}